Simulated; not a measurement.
{"formula": "TmAu", "space_group": "Cmcm", "property": "electric field gradients and quadrupole couplings", "method": {"name": "r²SCAN", "program": "our DFT code", "known_error": "These runs use's own PAW data, which differ from the ground state's."}, "notes": ["The gradients are for atoms at rest. Vzz is the tensor's principal value of largest size. A coupling is the size of eQVzz/h, for the isotope's tabulated quadrupole moment Q (Stone, IAEA, INDC(NDS)-0833, 2021).", "Spin–orbit coupling is left out, which can move the gradients at and beside Au. In our tests it moved some heavy elements' by next to nothing, and Bi's in Bi₂Se₃ by over half.", "In our tests on five metals of lanthanides with 4f in the core, each relaxed in both codes, our DFT code's and VASP's gradients at atoms other than the lanthanide and Pt differed by up to a quarter, and small ones and their asymmetries by more.", "Any hyperfine field from the 4f moments of Tm is left out.", "The remaining notes are on the crystal's structure and ground state.", "Tm is calculated as trivalent, with its 4f electrons held in the core, so their moment and levels are left out. Its PAW file is pslibrary's, regenerated with an added f projector that was set by agreement with VASP.", "The ground state's values with spin–orbit coupling are our DFT code's without it, plus the changes that VASP finds in r²SCAN, since our DFT code can't add it with our PAW files that hold 4f electrons in the core."], "caution": "The crystal's structure or ground state is in some doubt; see the notes after the results.", "values": {"sites": {"Tm": {"Vzz_1e21_V_per_m2": null}, "Au": {"Vzz_1e21_V_per_m2": 22.3, "asymmetry": 0.15, "Vzz_axis": "along a", "isotope": "197Au", "quadrupole_coupling_size_MHz": 295, "highest_NQR_line_MHz": 148}}}, "structure": {"cell": {"a": 3.644, "b": 10.773, "c": 4.588}, "sites": [["Tm", "4c", 0, 0.1388, 0.25], ["Au", "4c", 0, 0.411, 0.25]], "relaxed_in": "r²SCAN", "starting_structure": "a calculated one from the Materials Project"}, "ground_state": {"method": "r²SCAN", "program": "our DFT code", "energy_above_hull_meV_per_atom": null, "magnetic_order_without_4f_moments": "none"}, "notes_on_the_results": {"notes": ["In 10²¹ V/m², Vzz comes out as +3.1 (asymmetry 0.47) at Tm. That isn't given as a value, since the 4f electrons are frozen as a round shell, which leaves out their own gradient.", "By Löwdin's projections in our DFT code, Au's d orbitals hold 9.54 electrons, and dxy + dx²−y² − (dxz + dyz)/2 − dz² is −0.03, with z along the axis of Vzz. These counts move charge from anions to cations, so they compare only between sites with like neighbours, and to about 0.03 electron. A positive imbalance makes Vzz more positive, but uneven p orbitals, which aren't counted, often outweigh it.", "The gradient at Au is less sure than the known error says. Those of linear gold(I) were 11 to 38% too small, and those of square-planar gold(III) up to 1.9 mm/s off, most of all where the measured one is near zero.", "The remaining notes are on the crystal's structure and ground state.", "Only estimates put some other structures of this formula higher, so one may still be lower. They rest partly on a stored DFT result in VASP's r²SCAN, shifted by a fit to the scale of our DFT code's r²SCAN, and partly on a structure that a learned potential relaxed, and DFT didn't.", "We don't give the energy above the hull, which is in doubt."]}, "run_times": {"this_property": ["Our DFT code, r²SCAN single point with electric field gradients (4 atoms, 11,520 k-points): 2.5 min on 4 vCPUs (Intel Xeon).", "Our DFT code, r²SCAN single point with electric field gradients on a coarser k-mesh as a check (4 atoms, 4,374 k-points): 81 s on 4 vCPUs (Intel Xeon).", "Our DFT code, r²SCAN single point (4 atoms, 2,400 k-points): 26 s on 4 vCPUs (AMD EPYC).", "Together these used 17 vCPU-minutes."]}}